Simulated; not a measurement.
{"formula": "MnTaWO6", "space_group": "P4_2nm", "property": "electronic permittivity and Born charges", "method": {"name": "HSE06 perturbation theory, with the ions held, on the structure from r²SCAN+U (U = 1.7 eV on Mn and 3 eV on W), in its magnetic order", "program": "dft", "known_error": "In our tests of HSE06 on 15 magnetic insulators, beside four in which it gave no value or didn't finish, the electronic permittivity was typically 6% from the measured one, and no crystal's mean error was much over 10%, except in two compounds of Eu, whose values were 20 and 51% too high, but no tested crystal had a moment on a 4d or 5d metal."}, "notes": ["The indices and the reflectance, at normal incidence, hold well below the gap and above the vibrations, and the polarisability is by Clausius and Mossotti's relation. A single permittivity is a mean over directions, and the single index and the reflectance follow from the mean electronic permittivity. The principal indices are listed lowest first, and the birefringence is their spread.", "Tensors have x along a and y in the plane of a and b, and a Born tensor is that of the atom at its site's listed position, with a row for each direction of the field. An element's sites are numbered in the structure's order.", "The structure's stability wasn't tested in HSE06.", "The values leave out spin–orbit coupling.", "The remaining notes are on the crystal's structure and ground state.", "The gap in r²SCAN+U may be too narrow, but a U on Mo or W can also open a gap in a crystal that is really a metal.", "The magnetic orders were compared without spin–orbit coupling, which is strong on W, and can change which is lowest.", "r²SCAN+U can choose the wrong magnetic order, or give one to a crystal that really has none."], "caution": "The crystal's structure or ground state is in some doubt; see the notes after the results.", "values": {"electronic_permittivity": 5.38, "refractive_index": 2.32, "principal_refractive_indices": [2.306, 2.326, 2.326], "birefringence": 0.021, "reflectance_below_the_gap": 0.158, "electronic_polarisability_Å3_per_formula_unit": 14.9, "electronic_permittivity_tensor": [[5.41, 0, 0], [0, 5.41, 0], [0, 0, 5.32]], "born_charges_e": [{"site": "Mn", "mean": 2.69, "tensor": [[2.69, -0.09, 0], [-0.09, 2.69, 0], [0, 0, 2.68]]}, {"site": "Ta", "mean": 7.44, "tensor": [[7.36, -0.85, 0], [-0.85, 7.36, 0], [0, 0, 7.61]]}, {"site": "W", "mean": 6.95, "tensor": [[7.13, -1.52, 0], [-1.52, 7.13, 0], [0, 0, 6.59]]}, {"site": "O1", "mean": -2.63, "tensor": [[-2.0, -0.73, 0.06], [-0.73, -2.0, 0.06], [0.15, 0.15, -3.9]]}, {"site": "O2", "mean": -2.86, "tensor": [[-3.21, -1.82, -0.65], [-1.82, -3.21, -0.65], [-0.89, -0.89, -2.16]]}, {"site": "O3", "mean": -3.05, "tensor": [[-3.38, -2.1, 0.88], [-2.1, -3.38, 0.88], [0.69, 0.69, -2.38]]}]}, "structure": {"cell": {"a": 4.717, "c": 9.438}, "sites": [["Mn", "2a", 0, 0, 0], ["Ta", "2a", 0, 0, 0.3395], ["W", "2a", 0, 0, 0.6681], ["O", "4c", 0.1873, 0.1873, 0.5009], ["O", "4c", 0.2081, 0.2081, 0.8233], ["O", "4c", 0.2141, 0.2141, 0.1831]], "relaxed_in": "r²SCAN+U (U = 1.7 eV on Mn and 3 eV on W)", "starting_structure": "a calculated one from the Alexandria database"}, "ground_state": {"method": "r²SCAN+U", "program": "dft", "energy_above_hull_meV_per_atom": 28, "magnetic_order": "antiferromagnetic"}, "notes_on_the_results": {"notes": ["The remaining notes are on the crystal's structure and ground state.", "The ground state's band edges weren't searched for again with spin–orbit coupling, so its gap with that may be too wide."]}, "run_times": {"this_property": ["HSE06 single point (36 atoms, 9 k-points, spin-polarised): 3.1 min on 16 vCPUs (Intel Xeon).", "HSE06 DFPT permittivity and Born charges with their ground state (36 atoms, 9 k-points, spin-polarised): 14 min on 32 vCPUs (Intel Xeon).", "Together these used 8.2 vCPU-hours."]}}